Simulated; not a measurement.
{"formula": "InAlAs2", "space_group": "P-4m2", "property": "point defect", "of": {"defect": "interstitial Al"}, "method": {"name": "r²SCAN+rVV10 supercell at one k-point, searched from several starting structures in PBEsol, corrected for its size, and set against HSE06's band edges", "program": "VASP 6.6.1, with our DFT code for the band edges and the permittivity, and pydefect 0.10.1 for the correction", "known_error": "This sort of defect wasn't checked systematically, but donors' levels deeper than 0.1 eV were 0.4 eV from measured ones on average, and anion vacancies' 0.6 eV; formation energies were 0.5 eV off for Schottky and Frenkel pairs, nearly all in halides, and a like calculation of neutral oxygen vacancies was 0.8 eV off."}, "notes": ["Charges from +3 to +1 were calculated, in a supercell of 48 atoms whose images lie 11.0 Å apart. There, at one mean-value k-point, away from Γ, VASP relaxed 17 defect structures with PBEsol, and then, with r²SCAN+rVV10, the best at each charge that the defect held. A relaxation stops, often at its first step in the second functional, once it is predicted to gain under 4 meV more in the first or 8 meV in the second, and that gain is counted. One that runs out of steps may have up to 50 meV left. The size correction (after Kumagai and Oba) uses a static permittivity of 12.1 to 12.3 by axis.", "The remaining notes are on the crystal's structure and ground state.", "The gap in r²SCAN+rVV10 is typically 20 to 30% too narrow, by our tests."], "caution": "Some of these results are doubtful; see the notes after them.", "values": {"host_band_gap_eV": 1.53, "stable_charges": [3, 2, 1, 0], "further_charges_may_be_stable": true, "transition_levels": [{"charges": "+3/+2", "above_valence_band_eV": 0.69, "below_conduction_band_eV": 0.84}, {"charges": "+2/+1", "above_valence_band_eV": 0.77, "below_conduction_band_eV": 0.76}, {"charges": "+1/0", "above_valence_band_eV": 1.52, "below_conduction_band_eV": 0.01, "kind": "shallow donor"}], "formation_energy_with_fermi_level_at_valence_band_top_eV": {"+3": 0.78, "+2": 1.47, "+1": 2.24, "0": 3.76}, "formation_energy_with_fermi_level_in_mid_gap_eV": 3.0, "growth_for_these_energies": {"favours_the_defect": "most", "chemical_potentials_from_elements_at_0_K_eV": {"Al": -0.49}, "in_equilibrium_with": ["the phases into which the crystal would decompose, in its place", "elemental In", "solid AlAs from the Materials Project", "solid InAs from the Materials Project"]}, "opposite_growth": {"chemical_potentials_from_elements_at_0_K_eV": {"Al": -1.22}, "in_equilibrium_with": ["the phases into which the crystal would decompose, in its place", "elemental As", "solid AlAs from the Materials Project"], "adds_to_formation_energy_eV": 0.72}, "unpaired_electrons": {"+3": 0, "+2": 1, "+1": 0}}, "structure": {"cell": {"a": 4.144, "c": 5.875}, "sites": [["In", "1a", 0, 0, 0], ["Al", "1c", 0.5, 0.5, 0.5], ["As", "2g", 0, 0.5, 0.2714]], "relaxed_in": "r²SCAN+rVV10", "starting_structure": "a calculated one, made by putting other elements into a structure from the Materials Project or the Crystallography Open Database and relaxing it with the learned potential PET-OMat"}, "ground_state": {"method": "r²SCAN+rVV10", "program": "our DFT code", "energy_above_hull_meV_per_atom": 12, "magnetic_order": "none"}, "notes_on_the_results": {"notes": ["Aligned by the mean electrostatic potential, HSE06's valence-band top lies 0.19 eV below r²SCAN+rVV10's, and its conduction-band bottom 0.11 eV above r²SCAN+rVV10's, whose gap is 1.24 eV with the supercell's settings. Unless it is said below, a deep level stays put while those edges move, so its depth changes by that edge's shift.", "The level (+1/0) is shallow: no supercell had that charge, and a hydrogen-like model with a calculated band mass of 0.11 free-electron masses binds it by under 0.01 eV.", "At a charge of +3, it has 4 As at 2.47 Å. At a charge of +2, with one unpaired electron, it has 4 As at 2.51 Å and 4 Al at 3.02 Å. At a charge of +1, it has 4 As at 2.42 to 2.57 Å and 1 In at 2.73 Å, and one In atom has moved 2.5 Å away from it.", "These energies put the crystal 12 meV per atom above its competing phases of other formulas, which is within the functional's error, so it is taken as level with them, which narrows the chemical potentials' range or fixes them. From its element at 0 K, whatever else that would form, it costs 0.49 eV less.", "At a charge of +1 the defect can capture a hole from the valence-band top, which frees 0.77 eV. Its luminescence isn't settled, since the runs of the two charges have the added atom or a neighbour in quite different places, which may be other forms, or only other sites of the same kind, so these numbers are only for information. The atoms then move, and give 0.58 eV to phonons, so the emission peaks at 0.19 eV. Of that relaxation, 0.02 eV is the correction for the cell's size, mostly for the ions' polarisation beyond it. The motion and its forces are only those within the cell. By the forces that set off that motion, the phonons' mean energy is 11 meV, and so the Huang–Rhys factor is 52. That makes the band 0.19 eV wide at half its height in the cold, and 0.41 eV at 300 K. The two states' parabolas cross 0.02 eV up, which is the classical barrier to capture without light. Any error in HSE06's gap passes into these energies. The atoms' path between the two charges isn't known, so the phonons' energy, the Huang–Rhys factor and the barrier can't be trusted. By these energies so much of what the capture frees goes to phonons that it would hardly give light, so its peak and width are only for information. In our tests in GaN, this method's emission peaks were 0.15 to 0.9 eV too low.", "No run was made at a charge of 0, so a deeper state there isn't ruled out. No run was made at a negative charge, since the search stops where PBEsol shows no level of the defect's own for more electrons, so such a state isn't ruled out. At charges of +3 and +1, seven of the structures began with this Al exchanged with a nearby In, or in a further void, between cations. Low-lying results were relaxed at neighbouring charges too. The promising ones were relaxed with r²SCAN+rVV10 too, and were to count only where they lay over 0.05 eV below the best other structure. In VASP's runs with r²SCAN+rVV10, those led to a lower structure than the rest of the search did, by 0.36 eV at +1. At +1 this Al has taken the place of one In, and lies 0.18 Å from that site. So the defect is there really Al on In's site, with an interstitial In 2.73 Å away. At +1 that In has 3 Al at 2.73 Å, 1 In at 2.81 Å and 6 As at 2.89 to 3.01 Å. No barrier between the forms was calculated, so a higher one may persist, with other levels. With a shallow or a trapped carrier, the defect keeps the form that it has at the charge which binds that carrier. Not every stable charge has that form, and a level between two forms holds only in equilibrium, since the atoms have to change places. Once this Al has the site of one In, and that atom lies about 4.6 Å away or more, the two are taken as separate defects, and aren't counted here. Those may together cost less.", "The size correction reaches 1.6 eV, so the energy at a charge of +3 is less sure. The charge +2 is stable by only 0.04 eV, which is within this method's error, so it may not be stable at all. Each charge's spin was chosen at a k-point that splits degenerate levels, and in PBEsol unless another came close there, so a higher one may be the true one. Only its likeliest places were calculated, so a lower one may have been missed. Only the nearest neighbours are listed, so longer bonds may be left out.", "The remaining notes are on the crystal's structure and ground state.", "Another structure of this formula, one from Alexandria in space group I-42d, lies 12 meV per atom below the crystal."]}, "run_times": {"this_property": ["Our DFT code, r²SCAN single point, 2 runs (4 atoms): 4 s (96 k-points) and 5 s (392 k-points) on 4 vCPUs (AMD EPYC).", "Our DFT code, r²SCAN single point with band energies, 3 runs (4 atoms): from 3 s (96 k-points, bands at 14 k-points) to 5 s (96 k-points, bands at 78 k-points) on 4 vCPUs (AMD EPYC), summing to 12 s.", "Our DFT code, HSE06 single point with band energies (4 atoms, 245 k-points, bands at 4 k-points): 38 s on 16 vCPUs (AMD EPYC).", "Our DFT code, r²SCAN DFPT Γ-point phonons, permittivity and Born charges with their ground state (4 atoms, 216 k-points, 1,000-point k-mesh for the density and further k-points of its own for the field's response): 79 s on 4 vCPUs (Intel Xeon 6975P-C).", "pydefect, finite-size charge corrections, 23 runs: 2 to 4 s each on 4 vCPUs, summing to 76 s.", "Its runs, timed or not, include those on the perfect crystal, and any on an element, but not those behind its hull of competing phases."]}}